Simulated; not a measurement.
{"formula": "Na4PbS4", "space_group": "P-42_1c", "property": "electric field gradients and quadrupole couplings", "method": {"name": "r²SCAN", "program": "dft", "known_error": "In our tests on 74 crystals, 83 quadrupole couplings of various elements lay typically 10% from the measured ones, and within 25% four times in five, though small ones can be far off."}, "notes": ["The gradients are for atoms at rest. Vzz is the tensor's principal value of largest size. A coupling is the size of eQVzz/h, for the isotope's tabulated quadrupole moment Q (Stone, IAEA, INDC(NDS)-0833, 2021).", "Spin–orbit coupling is left out, which can move the gradients at and beside Pb. In our tests it moved some heavy elements' by next to nothing, and Bi's in Bi₂Se₃ by over half.", "We haven't compared a gradient at Pb with measurement, so the known error doesn't cover it."], "caution": "The crystal's structure or ground state is in some doubt; see the notes after the results.", "values": {"sites": {"Na": {"Vzz_1e21_V_per_m2": -0.82, "asymmetry": 0.72, "Vzz_axis": "towards a neighbouring S", "isotope": "23Na", "quadrupole_coupling_size_MHz": 2.07, "highest_NQR_line_MHz": 1.12}, "Pb": {"Vzz_1e21_V_per_m2": 7.35, "asymmetry": 0.0}, "S": {"Vzz_1e21_V_per_m2": 16.6, "asymmetry": 0.11, "isotope": "33S", "quadrupole_coupling_size_MHz": 27.9, "highest_NQR_line_MHz": 14.0}}}, "structure": {"cell": {"a": 7.882, "c": 7.016}, "sites": [["Na", "8e", 0.0927, 0.3045, 0.4703], ["Pb", "2a", 0, 0, 0], ["S", "8e", 0.0992, 0.7523, 0.8059]], "relaxed_in": "r²SCAN", "starting_structure": "a calculated one from the Open Quantum Materials Database"}, "ground_state": {"method": "r²SCAN", "program": "dft", "energy_above_hull_meV_per_atom": 9, "magnetic_order": "none"}, "notes_on_the_results": {"notes": ["The remaining notes are on the crystal's structure and ground state.", "Spin–orbit coupling narrows the gap in r²SCAN little, if at all. In our tests on such compounds of Pb, Bi or Po, that gap was typically 20 to 30% narrower than HSE06's, which may itself be too wide."]}, "run_times": {"this_property": ["r²SCAN single point with electric field gradients (18 atoms, 96 k-points): 28 s on 4 vCPUs (Intel Xeon)."]}}